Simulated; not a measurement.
{"guest": "Pt", "face": "C54-TiSi₂(131)", "about": "Pt in place of Ti, from the face inwards. That bears on whether it gathers at the face of a growing film of TiSi2, or is buried in it. The face was cut from the crystal with a = 4.81, b = 8.27, c = 8.54 Å, with Si and Ti outermost.", "method": "Plane-wave PAW DFT in VASP 6.6.1, with its usual datasets at 450 eV. rev-vdW-DF2 made the structures, from the proposals of the learned potential PET-MAD. RPBE, BEEF-vdW and r²SCAN+rVV10 are single points on those, with all lengths scaled to each one's own lattice. The face is an ideal one, in a small cell with no other defect, and energies are electronic unless they say otherwise. The slab is Ti20Si40, 9.8 Å thick with its lowest 18 atoms held, in a cell of 0.74 nm² by 23.3 Å. Its k-mesh is 3×2 shifted for structures and 4×4 shifted for energies, which are extrapolated from a Gaussian smearing of 0.2 eV, and have a dipole correction. The slab's runs have no spin, and each state was tested for a magnet from one start in rev-vdW-DF2. Against rev-vdW-DF2's, lengths are +0.7% in RPBE, -0.1% in BEEF-vdW, -0.4% in r²SCAN+rVV10. The guest is counted from solid Pt, and the atom that it replaces from solid Ti, which needn't be in equilibrium with this compound.", "search": "One Ti atom was replaced in each of 4 of its planes. At each site, PET-MAD relaxed 32 starts up to 1.5 Å off the site, and DFT the lowest one or two that stayed within 2.4 Å of it and left the other atoms on theirs. Any structure in which whole planes of the film had slid was set aside, even if lower, since these values are for the unfaulted film. The guest may be lower between the atoms, on top of the face, or where a neighbour has filled the site, none of which is sought here, and nor is any barrier.", "known_errors": ["Our check against measurements, mostly quoted ones, had only lone atoms in pure metals, with no halogen and only two on a lattice site. It added the interstitials' zero-point energies. For the deepest H's energy against the enthalpy of solution in the bulk, in 14 cases (H), rev-vdW-DF2 was off by a mean 0.11 eV (24% of their mean size), and by 21% in the changes between them, which met our mark. The first figure is 42% in RPBE, 52% in BEEF-vdW and 23% in r²SCAN+rVV10. For the face's state against the deepest, beside the enthalpy of segregation, in 15 cases (C, S, Si and H), rev-vdW-DF2 was off by a mean 0.29 eV (23% of their mean size), and by 56% in the changes between them, which missed our mark. The first figure is 25% in RPBE, 25% in BEEF-vdW and 30% in r²SCAN+rVV10. Those on a lattice site were off by 0.70 eV (50%) and 0.75 eV (79%), against measurements that we had marked beforehand as weak.", "In random samples, the differences between a case's states and tops moved by a mean 0.01 eV (1% of their mean size) and at most 0.10 eV, in 174 cases, with two more k-points each way in rev-vdW-DF2. Lone atoms' formation energies then moved by a mean 0.01 eV (1% of their mean size) and at most 0.14 eV, in 171 cases. The Bader charges' grid wasn't tested.", "Our DFT code, a second code with its own datasets, differed on the energies between states and tops by a mean 0.02 eV (1% of their mean size) and at most 0.14 eV, in 122 cases, and in r²SCAN+rVV10 by a mean 0.02 eV (1% of their mean size) and at most 0.15 eV, in 122 cases. It didn't repeat the formation energies.", "On lattice sites, a larger slab moved those differences in rev-vdW-DF2 by a mean 0.11 eV (13% of their mean size) and at most 0.53 eV, in 18 cases, and the formation energies by a mean 0.09 eV (5% of their mean size) and at most 0.59 eV, in 20 cases.", "Between the atoms, a larger slab moved those differences in rev-vdW-DF2 by a mean 0.08 eV (4% of their mean size) and at most 0.37 eV, in 9 cases, and the formation energies by a mean 0.05 eV (4% of their mean size) and at most 0.20 eV, in 9 cases.", "With three times the starts, on the same potential, 1 of 119 states and 1 of 15 tops were new or over 0.05 eV lower."], "sites": [{"site_under_the_outermost_atoms_Å": 0.0, "the_guest_lies": "in the site", "formation_energy_eV": {"rev-vdW-DF2": -0.76, "RPBE": -0.84, "BEEF-vdW": -0.74, "r²SCAN+rVV10": -0.77, "range": "0.10 eV, 13% of their mean size", "signs": "agree"}, "energy_over_that_at_4.6_Å_eV": {"rev-vdW-DF2": -1.67, "RPBE": -1.64, "BEEF-vdW": -1.67, "r²SCAN+rVV10": -1.73, "range": "0.09 eV, 5% of their mean size", "signs": "agree"}, "in_rev-vdW-DF2": {"move_off_the_site_Å": 0.4, "height_over_the_clean_face's_outermost_atoms_Å": -0.43, "nearest_neighbours_Å": {"Si": [2.48, 2.5, 2.51, 2.52, 2.6, 2.77, 2.95], "Ti": [2.83]}, "bader_charge_e": -1.27, "largest_move_of_a_film_atom_Å": 0.17, "it_and_its_neighbours_Å": "Pt 0.00 0.00 -0.43; Si 1.45 -2.01 -0.46; Si 1.41 0.68 -2.38; Si 0.54 2.44 -0.63; Si -1.60 -1.95 -0.56; Si -1.55 0.71 -2.40; Si 2.73 0.10 0.04; Ti -0.08 -1.39 -2.89; Si -2.90 0.15 0.08"}}, {"site_under_the_outermost_atoms_Å": 0.6, "the_guest_lies": "in the site", "formation_energy_eV": {"rev-vdW-DF2": 0.11, "RPBE": 0.04, "BEEF-vdW": 0.13, "r²SCAN+rVV10": 0.16, "range": "0.12 eV, 109% of their mean size", "signs": "agree"}, "energy_over_that_at_4.6_Å_eV": {"rev-vdW-DF2": -0.8, "RPBE": -0.76, "BEEF-vdW": -0.8, "r²SCAN+rVV10": -0.8, "range": "0.04 eV, 5% of their mean size", "signs": "agree"}, "in_rev-vdW-DF2": {"move_off_the_site_Å": 0.2, "height_over_the_clean_face's_outermost_atoms_Å": -0.8, "nearest_neighbours_Å": {"Si": [2.51, 2.54, 2.56, 2.65, 2.66, 2.71, 2.75, 2.79], "Ti": [3.02]}, "bader_charge_e": -1.23, "largest_move_of_a_film_atom_Å": 0.15, "it_and_its_neighbours_Å": "Pt 0.00 0.00 -0.80; Si 0.63 -1.79 -2.43; Si -0.71 -2.31 -0.02; Si 1.41 1.97 0.01; Si 1.43 0.62 -2.94; Si -1.48 2.03 0.06; Si -1.46 0.61 -3.00; Si 2.74 -0.08 -0.56; Si -2.78 -0.08 -0.57; Ti -0.03 2.64 -2.26"}}, {"site_under_the_outermost_atoms_Å": 2.8, "the_guest_lies": "in the site", "formation_energy_eV": {"rev-vdW-DF2": 1.11, "RPBE": 1.03, "BEEF-vdW": 1.22, "r²SCAN+rVV10": 1.23, "range": "0.20 eV, 17% of their mean size", "signs": "agree"}, "energy_over_that_at_4.6_Å_eV": {"rev-vdW-DF2": 0.21, "RPBE": 0.24, "BEEF-vdW": 0.29, "r²SCAN+rVV10": 0.27, "range": "0.08 eV, 32% of their mean size", "signs": "agree"}, "in_rev-vdW-DF2": {"move_off_the_site_Å": 0.23, "height_over_the_clean_face's_outermost_atoms_Å": -3.05, "nearest_neighbours_Å": {"Si": [2.5, 2.56, 2.59, 2.61, 2.66, 2.74, 2.78, 2.86]}, "bader_charge_e": -1.21, "largest_move_of_a_film_atom_Å": 0.56, "it_and_its_neighbours_Å": "Pt 0.00 0.00 -3.05; Si 0.62 -1.76 -4.71; Si -1.48 1.97 -2.36; Si 1.43 1.97 -2.18; Si -0.68 -2.33 -2.07; Si 1.39 0.66 -5.21; Si -1.48 0.64 -5.27; Si 2.78 -0.07 -2.85; Si -2.85 -0.10 -2.83"}}, {"site_under_the_outermost_atoms_Å": 4.6, "the_guest_lies": "in the site", "formation_energy_eV": {"rev-vdW-DF2": 0.9, "RPBE": 0.8, "BEEF-vdW": 0.93, "r²SCAN+rVV10": 0.96, "range": "0.16 eV, 18% of their mean size", "signs": "agree"}, "in_rev-vdW-DF2": {"move_off_the_site_Å": 0.03, "height_over_the_clean_face's_outermost_atoms_Å": -4.59, "nearest_neighbours_Å": {"Si": [2.56, 2.56, 2.57, 2.58, 2.82, 2.83, 2.85, 2.89, 2.97]}, "bader_charge_e": -1.14, "largest_move_of_a_film_atom_Å": 0.31, "it_and_its_neighbours_Å": "Pt 0.00 0.00 -4.59; Si 1.46 -2.05 -5.06; Si -0.62 1.68 -2.76; Si -1.46 -2.02 -5.23; Si 0.67 2.40 -5.28; Si -2.82 0.05 -4.58; Si 2.83 0.05 -4.55; Si -1.43 -0.72 -2.23; Si 1.44 0.65 -7.01; Si -1.48 0.69 -7.07"}}], "run_times": ["rev-vdW-DF2 single points on a crystal at several volumes in VASP, 3 runs (1 to 6 atoms): 353 to 784 s each on 16 vCPUs (AMD EPYC, Intel Xeon).", "RPBE single points on a crystal at several volumes in VASP, 3 runs (1 to 6 atoms): 21 to 281 s each on 16 vCPUs (AMD EPYC).", "BEEF-vdW single points on a crystal at several volumes in VASP, 3 runs (1 to 6 atoms): 467 to 917 s each on 16 vCPUs (AMD EPYC).", "r²SCAN+rVV10 single points on a crystal at several volumes in VASP, 3 runs (1 to 6 atoms): 132 to 1,004 s each on 16 vCPUs (AMD EPYC).", "a search with the learned potential PET-MAD, 5 runs (60 atoms): 42 to 58 s each on 16 vCPUs (AMD EPYC, Intel Xeon).", "rev-vdW-DF2 relaxation of a slab in VASP, with the learned potential PET-MAD choosing the steps, 7 runs (60 atoms): 600 to 1,246 s each on 16 vCPUs (AMD EPYC, Intel Xeon).", "rev-vdW-DF2 single point on a slab in VASP, with Bader's charges by critic2, 5 runs (60 atoms): 597 to 750 s each on 16 vCPUs (AMD EPYC, Intel Xeon).", "RPBE, BEEF-vdW and r²SCAN+rVV10 single points on a slab in VASP, 5 runs (60 atoms): 2,307 to 3,517 s each on 16 vCPUs (AMD EPYC, Intel Xeon).", "rev-vdW-DF2 test for spin in VASP, 5 runs (60 atoms): 1,107 to 6,928 s each on 16 vCPUs (AMD EPYC, Intel Xeon)."]}